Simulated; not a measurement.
{"formula": "Pd3V2S8", "space_group": "P-3m1", "property": "orbital make-up of the electronic states", "method": {"name": "r²SCAN+rVV10, with Löwdin's projections of the states", "program": "our DFT code", "known_error": "In our tests on 61 crystals, our DFT code and VASP agreed within 0.05 eV on a centre and 1 point on a share nine times in ten, but another choice of orbitals often changes a share by 10 to 60% of itself, and typically moves a centre by 0.1 eV, or by 0.3 for an early metal's d and 0.7 for a metal's p."}, "notes": ["Our DFT code projects the states on free atoms' orbitals, made orthogonal by Löwdin's method, and our own script averages over energy, so counts and shares are approximate.", "A shell's centre is the mean energy of the middle 80% of its filled states, over all its element's atoms, and its marks are the means around their 10% and 90% points. Its count includes its share of the bonds, so a formally empty shell has one too.", "Energies are from the valence-band top, and states are counted down to −12 eV, or −17 for V 3d and S 3p. A shell may have gaps between its marks, so its centre is a mean and needn't be a level. Weight in a distant band can pull a mark far out, and the centre too.", "The shares of the highest filled and the lowest empty state are means over any states that are degenerate with them. Those within 0.3 eV can differ, since a flatter band nearby can outweigh that state.", "The rest of the states lies in shells that aren't named, such as most elements' outer s, or in no orbital, as between the atoms. Most metals' empty p shells aren't projected on, so their neighbours' counts and shares take in part of that weight."], "caution": "The crystal's structure or ground state is in some doubt; see the notes after the results.", "structure": {"cell": {"a": 7.235, "c": 6.352}, "sites": [["Pd", "3e", 0.5, 0, 0], ["V", "2d", "1/3", "2/3", 0.3119], ["S", "2d", "1/3", "2/3", 0.6331], ["S", "6i", 0.1716, 0.8284, 0.1852]], "relaxed_in": "r²SCAN+rVV10", "starting_structure": "a calculated one from the Open Quantum Materials Database"}, "values": {"filled_shells": {"Pd 4d": {"electrons_per_atom": 8.9, "centre_eV": -2.63, "lower_mark_eV": -4.9, "upper_mark_eV": -0.7}, "V 3d": {"electrons_per_atom": 3.8, "centre_eV": -2.56, "lower_mark_eV": -6.5, "upper_mark_eV": -0.9}, "S 3p": {"electrons_per_atom": 4.4, "centre_eV": -2.86, "lower_mark_eV": -5.0, "upper_mark_eV": -0.8}}, "shares_within_0.3_eV_of_the_valence_band_top_percent": {"S 3p": 48, "Pd 4d": 38, "V 3d": 7, "the rest": 7}, "shares_within_0.3_eV_of_the_conduction_band_bottom_percent": {"S 3p": 52, "Pd 4d": 25, "V 3d": 17, "the rest": 6}, "shares_of_the_highest_filled_state_percent": {"S 3p": 59, "Pd 4d": 31, "V 3d": 4, "the rest": 6}, "shares_of_the_lowest_empty_state_percent": {"S 3p": 48, "Pd 4d": 25, "V 3d": 20, "the rest": 6}}, "ground_state": {"method": "r²SCAN+rVV10", "program": "our DFT code", "energy_above_hull_meV_per_atom": 53, "magnetic_order": "none"}, "notes_on_the_results": {"notes": ["The remaining notes are on the crystal's structure and ground state.", "At its size, the gap in r²SCAN+rVV10 is typically 20 to 40% too narrow, by our tests, and can be under half the real one."]}, "run_times": {"this_property": ["Our DFT code, r²SCAN+rVV10 single point with density of states (13 atoms, 4×4×4 k-mesh, 9×9×9 k-mesh for the density of states): 39 s on 16 vCPUs (AMD EPYC)."]}}